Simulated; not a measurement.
{"formula": "Ca3TlN", "space_group": "Pm-3m", "property": "optical response and colour of a metal", "method": {"name": "r²SCAN", "program": "dft", "known_error": "In our tests on 21 metals, its reflectance near 633 nm missed the measured one by 4 percentage points in the median, but by 19 to 28 in copper, TiN and AuAl₂, and in an earlier test by 38 in VN."}, "notes": ["The spectrum is that of independent particles, without local fields or spin–orbit coupling. The free electrons' damping isn't calculated, but taken as 0.1 eV. The transitions between bands are smeared by 0.1 eV, and their lifetimes, which would smooth peaks and dips, are left out.", "A reflectance is a flat surface's at normal incidence, and the colour is that of its mirror reflection in daylight. They and ε are means over polarisations. The film is free-standing and has that mean ε, and the sunlight is AM1.5G. The sphere is far smaller than the wavelength, and a value for a range is a mean over photon energy. The dip is the lowest clear local minimum from 390 to 750 nm, and its place is only rough.", "The lowest plasmon is taken as the first energy at which ε₁ rises through zero with an ε₂ under 2, or under 5 if that zero is sharp. The strongest peak of energy loss can lie far higher."], "structure": {"cell": {"a": 4.915}, "sites": [["Ca", "3c", 0, 0.5, 0.5], ["Tl", "1a", 0, 0, 0], ["N", "1b", 0.5, 0.5, 0.5]], "relaxed_in": "r²SCAN", "starting_structure": "a calculated one from the Materials Project"}, "values": {"unscreened_plasma_energy_of_free_electrons_eV": 3.78, "lowest_plasmon_eV": 7.45, "interband_onset_eV": null, "reflectance_percent": {"450 nm": 16, "550 nm": 28, "633 nm": 27, "650 nm": 26}, "permittivity_at_633_nm": {"ε1": 1.8, "ε2": 5.3}, "dip_in_reflectance": {"wavelength_nm": 440, "reflectance_percent": 16}, "interband_ε2": {"0.5 eV": 18, "0.75 eV": 14, "1 eV": 7.3, "1.25 eV": 5.3, "1.5 eV": 4.8, "2 eV": 5.3, "3 eV": 2.7, "5 eV": 3.7}, "colour_CIELAB": {"L*": 58, "a*": -4, "b*": 17, "C*": 18}, "sunlight_absorbed_by_an_opaque_piece_percent": 60, "daylight_through_a_10_nm_film_percent": 60, "absorption_of_a_small_sphere_in_water_um2_per_um3": {"400 to 700 nm": 20, "700 to 1350 nm": 19}, "mean_interband_ε2_from_800_to_2500_nm": 9.7}, "ground_state": {"method": "r²SCAN", "program": "dft", "energy_above_hull_meV_per_atom": 27, "magnetic_order": "none"}, "notes_on_the_results": {"notes": ["The mean ε₁ first rises through zero at 1.55 eV, but with an ε₂ of 5.4 that is too damped to count as a plasmon. The lowest zero that is sharp, or has little loss, is the plasmon at 7.45 eV.", "Up to 8 eV, the mean ε₂ of the transitions between bands has local peaks of 21 at 0.6 eV, 12 at 3.9 eV and 4.8 at 7.8 eV. It is already over 1 at 0.3 eV, the lowest energy that is looked at, so no onset is given. A clear window, in which it stays under 1 just above the plasmon, is looked for only where the plasmon lies under 5 eV.", "Between 0.5 and 5 eV, a small sphere of it in water absorbs with its most prominent peak at 4.57 eV, where its cross-section for each volume is 104 μm² per μm³ and ε is −2.4 + 4.4i. The sphere's plasmon needs ε₁ near −3.5 and a small ε₂."]}, "run_times": {"this_property": ["r²SCAN single point with independent-particle optics (5 atoms, 500 k-points, 49 empty bands): 2.6 min on 4 vCPUs (AMD EPYC)."]}}